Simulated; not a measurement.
{"formula": "OsTe2", "space_group": "Pnnm", "property": "doping limits", "method": {"name": "r²SCAN supercells of the charged native defects, at one k-point, corrected for their size, and set against HSE06's band edges", "program": "VASP 6.6.1, with our DFT code for the band edges and the permittivity, and pydefect 0.10.1 for the correction", "known_error": "Where two crystals' limits differed by 0.75 eV or more, the one with the lower value had reached the higher measured carrier density in 26 of 26 p-type pairs, mostly against three oxides, and 36 of 47 n-type ones, and in wide gaps the limits can be too hopeful by 0.7 eV or more."}, "notes": ["A limit is the Fermi level at which the first of these native defects costs nothing, and says nothing of whether a dopant dissolves or is shallow."], "caution": "Some of these results are doubtful; see the notes after them.", "structure": {"cell": {"a": 5.32, "b": 6.436, "c": 4.072}, "sites": [["Os", "2a", 0, 0, 0], ["Te", "4g", 0.2224, 0.367, 0]], "relaxed_in": "r²SCAN", "starting_structure": "a calculated one from the Materials Cloud three-dimensional crystals database, as copied in the data set Massive Atomic Diversity"}, "values": {"host_band_gap_eV": 1.12, "p_type_limit_above_valence_band_eV": -0.66, "n_type_limit_below_conduction_band_eV": -0.26, "growth_for_these_limits": "the best for each doping"}, "ground_state": {"method": "r²SCAN", "program": "our DFT code", "energy_above_hull_meV_per_atom": 0, "magnetic_order": "none"}, "notes_on_the_results": {"notes": ["The limits are from vacancies of Os and Te; the vacancy of a whole Te₂ group; interstitial Os and Te; the antisites Os on Te and Te on Os. Net charges are in brackets, with any spin. The elements' usual charges are no guide here, so each is taken with its electrons paired at growing charges of both signs, up to one that is too great for it, and beyond 4 only as far as its ions' full charges lead. Unpaired electrons are tried where one of those states has a level for them. A listed state needn't be the defect's stable one anywhere in the gap, and at a high charge may include carriers that the host traps beside it. A defect that rebuilds its bonds in a way that wasn't calculated may cost less, which would make a limit too hopeful. No group was calculated as an interstitial. The supercell has 48 atoms, and its images lie 10.6 Å apart. There, at one mean-value k-point, away from Γ, VASP relaxed 112 defect structures with PBEsol, and then, with r²SCAN, each defect's best at each charge that it held. A relaxation stops, often at its first step in the second functional, once it is predicted to gain under 4 meV more in the first or 8 meV in the second, and that gain is counted. One that runs out of steps may have up to 50 meV left. The size correction (after Kumagai and Oba) uses a static permittivity of 18 to 27 by axis.", "Aligned by the mean electrostatic potential, HSE06's valence-band top lies 0.30 eV below r²SCAN's, and its conduction-band bottom 0.07 eV above r²SCAN's, whose gap is 0.75 eV with the supercell's settings. These values leave out spin–orbit coupling, which narrows the ground state's gap by 0.03 eV. The chemical potentials are bounded by the crystal's competing phases, calculated in our DFT code with r²SCAN at 0 K. Any lower form of its own formula is ignored.", "p-type limit: −0.66 eV, counted from the valence-band top into the gap, and so inside the band. Only with the Fermi level there would the Os vacancy (3+, spin 1/2) cost nothing. This is in the growth that favours p-type doping most, with chemical potentials, counted from the elements at 0 K, of 0.00 eV for Os and −0.22 eV for Te, in equilibrium with elemental Os.", "In that growth, with the Fermi level at the valence-band top, the formation energies, in the order in which the donors would pin it, are 1.99 eV for the Os vacancy (3+, spin 1/2), 3.49 eV for Te on Os (5+, spin 1/2), 2.83 eV for Te on Os (4+, spin 1), 2.85 eV for the Os vacancy (4+), 3.58 eV for the Os vacancy (5+, spin 1/2), 2.43 eV for Te on Os (3+, spin 1/2), 4.07 eV for interstitial Os (5+, spin 1/2), 3.35 eV for interstitial Os (4+), 1.74 eV for the Os vacancy (2+, spin 1), 3.11 eV for interstitial Os (3+, spin 1/2), 4.92 eV for Os on Te (4+), 2.59 eV for Os on Te (2+), 2.67 eV for Te on Os (2+), 6.20 eV for interstitial Te (4+), 3.18 eV for interstitial Os (2+), 1.60 eV for the Os vacancy (+, spin 1/2), 4.61 eV for the Te vacancy (2+), 5.28 eV for interstitial Te (2+), 2.78 eV for Os on Te (+, spin 1/2), 3.55 eV for interstitial Os (+, spin 1/2), 4.62 eV for the Te vacancy (+, spin 1/2) and 5.87 eV for interstitial Te (+, spin 1/2). Where a defect costs more at a greater charge, by these energies it never takes that charge with the Fermi level in the gap. Around the Os vacancy (3+, spin 1/2), its 6 nearest Te (at first 2.65 Å away) move about 0.1 Å outwards.", "n-type limit: −0.26 eV, counted from the conduction-band bottom into the gap, and so inside the band. Only with the Fermi level there would the Os vacancy (2−) cost nothing. By HSE06's edges that is too near the edge to tell whether n-type doping is hindered. This is in the same growth.", "In that growth, with the Fermi level at the conduction-band bottom, the formation energies, in the order in which the acceptors would pin it, are 0.51 eV for the Os vacancy (2−), 0.94 eV for the Os vacancy (−, spin 1/2), 3.78 eV for the Te vacancy (4−), 3.39 eV for the Te vacancy (3−, spin 1/2), 5.35 eV for interstitial Os (4−), 7.17 eV for the Te₂ vacancy (5−, spin 3/2), 3.17 eV for Os on Te (2−), 3.39 eV for the Te vacancy (2−), 6.80 eV for the Te₂ vacancy (4−), 3.65 eV for interstitial Os (2−), 7.67 eV for interstitial Te (4−), 6.65 eV for the Te₂ vacancy (3−, spin 1/2), 4.88 eV for Te on Os (2−), 3.02 eV for Os on Te (−, spin 1/2), 6.59 eV for the Te₂ vacancy (2−, spin 1), 6.93 eV for interstitial Te (2−), 3.56 eV for the Te vacancy (−, spin 1/2), 3.68 eV for interstitial Os (−, spin 1/2), 6.67 eV for interstitial Te (−, spin 1/2) and 6.73 eV for the Te₂ vacancy (−, spin 1/2). Where a defect costs more at a greater charge, by these energies it never takes that charge with the Fermi level in the gap. Around the Os vacancy (2−), its 6 nearest Te (at first 2.65 Å away) move by under 0.05 Å on average.", "The Te vacancy (4+), the Te vacancy (3+), the Te₂ vacancy (2+), the Te₂ vacancy (+), interstitial Te (3+) and Os on Te (3+) are left out, since each doesn't hold that charge here, and takes electrons from the valence band or from distant atoms. The Os vacancy (4−), the Os vacancy (3−), interstitial Os (3−), interstitial Te (3−), Os on Te (4−), Os on Te (3−), Te on Os (4−), Te on Os (−) and Te on Os (3−) are left out, since each doesn't hold that charge here, and gives electrons to the conduction band or to distant atoms. Whether a defect holds a charge was tested only in PBEsol or r²SCAN, so a state that is left out might be held with the Fermi level between r²SCAN's band edge and HSE06's. Both limits lie beyond r²SCAN's own band edges, so such a state could pin the Fermi level sooner. A hole or an electron in a wide orbital that is made of a band's own states is taken to move with that band's edge from r²SCAN to HSE06. The formation energies above include that change, which is 0.30 eV for the Os vacancy (2+, spin 1), 1.20 eV for the Os vacancy (4+), 0.60 eV for the Os vacancy (3+, spin 1/2), 0.30 eV for the Os vacancy (+, spin 1/2), 1.50 eV for the Os vacancy (5+, spin 1/2), 0.60 eV for the Te vacancy (2+), 0.60 eV for the Te vacancy (+, spin 1/2), 0.30 eV for interstitial Os (5+, spin 1/2), 0.60 eV for interstitial Te (4+), 0.60 eV for Te on Os (5+, spin 1/2), 0.14 eV for the Te vacancy (2−), 0.28 eV for the Te vacancy (4−), 0.14 eV for the Te vacancy (3−, spin 1/2), 0.07 eV for the Te₂ vacancy (2−, spin 1), 0.28 eV for the Te₂ vacancy (4−), 0.21 eV for the Te₂ vacancy (3−, spin 1/2), 0.21 eV for the Te₂ vacancy (5−, spin 3/2), 0.14 eV for interstitial Os (2−), 0.28 eV for interstitial Os (4−), 0.07 eV for interstitial Os (−, spin 1/2), 0.28 eV for interstitial Te (2−), 0.14 eV for interstitial Te (4−) and 0.07 eV for interstitial Te (−, spin 1/2).", "The remaining notes are on the crystal's structure and ground state.", "Without spin–orbit coupling, a narrow gap in r²SCAN of a compound of Sb, Te, Hg or Tl can be too wide as well as too narrow."]}, "run_times": {"this_property": ["Our DFT code, r²SCAN single point (6 atoms, 72 k-points): 5 s on 4 vCPUs (AMD EPYC).", "Our DFT code, HSE06 single point with band energies (6 atoms, 128 k-points, bands at 6 k-points): 76 s on 16 vCPUs (Intel Xeon).", "Our DFT code, HSE06 single point (6 atoms, 128 k-points): 75 s on 16 vCPUs (Intel Xeon).", "Our DFT code, r²SCAN single point with band energies (6 atoms, 180 k-points, bands at 4 k-points): 7 s on 4 vCPUs (AMD EPYC).", "Our DFT code, r²SCAN DFPT Γ-point phonons, permittivity and Born charges with their ground state (6 atoms, 160 k-points, further k-points of its own for the field's response): 35 s on 16 vCPUs (AMD EPYC).", "pydefect, finite-size charge corrections, 165 runs: 2 to 4 s each on 4 vCPUs, summing to 8.0 min.", "Its runs, timed or not, include those on the perfect crystal, and any on an element, but not those behind its hull of competing phases."]}}